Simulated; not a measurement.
{"formula": "AgZn2Ga4", "space_group": "P1", "property": "plasma frequency and Fermi velocity", "method": {"name": "r²SCAN", "program": "The DFT code and BoltzTraP2 26.3.1", "known_error": "In our tests on 28 metals, its plasma frequencies missed the measured ones by 13% in the median and were mostly too high, most of all in the magnets Fe and FeSn, at 1.7 and 2.6 times the measured."}, "notes": ["BoltzTraP2 interpolated the bands from 10610 irreducible k-points. The sums over the Fermi surface are at 300 K, without spin–orbit coupling. The plasma frequency is Drude's, unscreened. All electrons are taken to have one mean free path λ, which isn't calculated. Correlations that make electrons heavier are left out."], "structure": {"cell": {"a": 5.895, "b": 6.551, "c": 6.971, "alpha": 77.89, "beta": 68.92, "gamma": 89.08}, "sites": [["Ag", "1a", 0, 0, 0], ["Ag", "1a", 0.344, 0.5092, 0.401], ["Zn", "1a", 0.1912, 0.804, 0.6678], ["Zn", "1a", 0.6734, 0.2362, 0.8549], ["Zn", "1a", 0.7126, 0.2819, 0.2036], ["Zn", "1a", 0.7421, 0.8971, 0.7523], ["Ga", "1a", -0.0095, 0.5946, 0.1893], ["Ga", "1a", 0.0546, 0.1484, 0.3888], ["Ga", "1a", 0.1594, 0.403, 0.8477], ["Ga", "1a", 0.3848, 0.9106, 0.1366], ["Ga", "1a", 0.4375, 0.1475, 0.6198], ["Ga", "1a", 0.4851, 0.5559, 0.9806], ["Ga", "1a", 0.6456, 0.8552, 0.3928], ["Ga", "1a", 0.8656, 0.5749, 0.6007]], "relaxed_in": "r²SCAN", "starting_structure": "a calculated one from the Alexandria database"}, "values": {"plasma_frequency_eV": 5.32, "rms_fermi_velocity_1e5_m_per_s": 8.01, "resistivity_times_mean_free_path_1e-16_ohm_m2": 14.9, "lowest_plasma_frequency_eV": 4.44, "highest_plasma_frequency_eV": 6.13, "resistivity_times_mean_free_path_along_best_axis_1e-16_ohm_m2": 11.6, "resistivity_times_mean_free_path_along_worst_axis_1e-16_ohm_m2": 19.9}, "ground_state": {"method": "r²SCAN", "program": "dft", "energy_above_hull_meV_per_atom": 104, "magnetic_order": "none"}, "notes_on_the_results": {"notes": ["The plasma frequency is 6.13 eV at 24° from the normal to the bc plane, 5.26 at 15° from c and 4.44 at 20° from the normal to the ac plane, with a root mean square of 5.32. On their own k-mesh, these sums have 0.30 states per eV and atom at the Fermi level.", "The resistivity times λ is 11.6 × 10⁻¹⁶ Ω m² at 21° from the normal to the bc plane, 15.4 at 17° from c and 19.9 at 20° from the normal to the ac plane, with a harmonic mean of 14.9."]}, "run_times": {"this_property": ["r²SCAN single point with band energies, 17 runs (14 atoms, 210 k-points): from 31 s (bands at 320 k-points) to 3.1 min (bands at 1,516 k-points) on 16 vCPUs, summing to 28 min.", "BoltzTraP2, band interpolation and Boltzmann transport, 3 runs (14 atoms): from 8 s (6 bands, 170 irreducible k-points) to 17 s (8 bands, 1,250 irreducible k-points) on 4 vCPUs (AMD EPYC), summing to 36 s.", "BoltzTraP2, band interpolation and Boltzmann transport, 2 runs (14 atoms, 8 bands): 32 s (3,674 irreducible k-points) and 5.0 min (10,610 irreducible k-points) on 32 vCPUs (Intel Xeon).", "Together these used 10 vCPU-hours."]}}